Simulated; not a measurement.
{"formula": "Sr2Te2S5", "space_group": "P-1", "property": "electronic permittivity and Born charges", "method": {"name": "HSE06 perturbation theory, with the ions held, on the structure from r²SCAN+rVV10", "program": "dft", "known_error": "In our tests of HSE06 on 19 crystals without moments, the electronic permittivity was typically 2% from the measured one, and at worst 35% too low."}, "notes": ["The indices and the reflectance, at normal incidence, hold well below the gap and above the vibrations, and the polarisability is by Clausius and Mossotti's relation. A single permittivity is a mean over directions, and the single index and the reflectance follow from the mean electronic permittivity. The principal indices are listed lowest first, and the birefringence is their spread.", "Tensors have x along a and y in the plane of a and b, and a Born tensor is that of the atom at its site's listed position, with a row for each direction of the field. An element's sites are numbered in the structure's order.", "The values leave out spin–orbit coupling.", "The remaining notes are on the crystal's structure and ground state.", "Without spin–orbit coupling, a narrow gap in r²SCAN+rVV10 of a compound of Sb, Te, Hg or Tl can be too wide as well as too narrow."], "caution": "Some of these results are doubtful; see the notes after them.", "structure": {"cell": {"a": 5.747, "b": 5.952, "c": 7.972, "alpha": 66.98, "beta": 79.7, "gamma": 84.4}, "sites": [["Sr", "2i", 0.3224, 0.6337, 0.2281], ["Te", "2i", 0.2268, 0.9337, 0.6986], ["S", "1a", 0, 0, 0], ["S", "2i", 0.196, 0.5766, 0.6333], ["S", "2i", 0.4153, 0.1601, 0.1716]], "relaxed_in": "r²SCAN+rVV10", "starting_structure": "a calculated one from the Alexandria database"}, "values": {"electronic_permittivity": 7.22, "refractive_index": 2.69, "principal_refractive_indices": [2.164, 2.485, 3.286], "birefringence": 1.122, "reflectance_below_the_gap": 0.209, "electronic_polarisability_Å3_per_formula_unit": 39.7, "electronic_permittivity_tensor": [[6.57, -0.76, -1.15], [-0.76, 7.52, 2.82], [-1.15, 2.82, 7.56]], "born_charges_e": [{"site": "Sr", "mean": 2.6, "tensor": [[2.45, -0.15, 0.13], [-0.17, 2.74, -0.04], [0.02, -0.26, 2.61]]}, {"site": "Te", "mean": 1.07, "tensor": [[1.68, 0.47, 0.87], [0.16, 1.51, -0.34], [0.09, 0.48, 0.02]]}, {"site": "S1", "mean": 0.28, "tensor": [[-1.58, -1.56, -2.28], [-0.61, 0.56, 2.62], [-1.38, 2.74, 1.86]]}, {"site": "S2", "mean": -2.34, "tensor": [[-1.76, 0.02, 0.28], [-0.07, -3.01, -1.01], [-0.01, -1.57, -2.25]]}, {"site": "S3", "mean": -1.46, "tensor": [[-1.57, 0.45, -0.14], [0.38, -1.51, 0.07], [0.6, -0.02, -1.3]]}]}, "ground_state": {"method": "r²SCAN+rVV10", "program": "dft", "energy_above_hull_meV_per_atom": 86, "magnetic_order": "none"}, "notes_on_the_results": {"notes": ["Where the gap without exact exchange is narrow or closed, as it is here, HSE06's electronic permittivity can be far off.", "The structure's stability wasn't tested in HSE06. In r²SCAN+rVV10 a vibration at Γ is imaginary, at 135i cm⁻¹."]}, "run_times": {"this_property": ["HSE06 single point (9 atoms, 36 k-points): 18 s on 16 vCPUs (Intel Xeon).", "HSE06 DFPT permittivity and Born charges with their ground state (9 atoms, 36 k-points, 8×8×8 k-mesh for the field's response in a reduced basis, 10×10×10 k-mesh for the sum of the electric susceptibility, 12-point k-mesh for the exact exchange in that response): 46 min on 32 vCPUs (Intel Xeon).", "Together these used 25 vCPU-hours."]}}